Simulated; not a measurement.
{"defect": "interstitial H", "place": "1.9 Å into the amorphous Al₂O₃ from interface 1, ZnO(11-20) under amorphous Al₂O₃", "stack": "amorphous Al₂O₃ on ZnO(11-20)", "series": ["interstitial H in a stack of amorphous Al₂O₃ on ZnO(11-20), by its depth at interface 1, ZnO(11-20) under amorphous Al₂O₃"], "model": "The clean cell has 253 atoms and is 11.2 × 10.4 Å in the plane. It repeats 13 Å of ZnO and 12 Å of amorphous Al₂O₃, with no vacuum. The periodic stack has 13 Å of ZnO(11-20), at its own lattice, and 12 Å of amorphous Al₂O₃, with two abrupt interfaces and no hydrogen. The glass was melted and quenched between the crystal's faces, with springs to keep the crystal whole, on the learned potential NEP89, and then annealed on the learned potential PET-MAD, while a restraint kept the layers from polarising along the normal. This one was chosen from 8 that r²SCAN relaxed, by their energies, gaps, built-in fields and odd coordinations. r²SCAN aged it by keeping whichever of 210 local disturbances lowered it without ordering the glass further, and relaxed its atoms and its period. One that lowered it by 0.3 eV, at rough settings, wasn't kept. It is one model of many possible local structures. The disorder of so small a cell leaves a built-in field of about 0.7 V/nm in the film, in HSE06, which shifts its levels with depth.", "method": "Plane-wave PAW DFT in our DFT code, with waves that fade out about a cutoff of 510 eV and end at 561, the one k-point (¼, ¼, ¼) and 0.01 eV of Gaussian smearing. The meta-GGA r²SCAN and the screened hybrid HSE06 each relaxed all the atoms, at a fixed lattice. The learned potential PET-MAD, which knows no charge, relaxed 70 starts near this site and proposed 27 forms. Rough neutral single points, and then the relaxed states' orbitals, suggested which charges could be stable with the Fermi level between about -0.1 and 4.1 eV on HSE06's scale below. No charge past ±4 was tried, nor past ±2 in a cell that differs from the clean one only by an O atom or an added H. r²SCAN relaxed the likeliest forms, and some that were built by rule, with the charge +1, 0 or −1. In each charge that it held, it also relaxed any new form among the lowest two that another learned potential found from those forms and 32 or more distortions. That search had two rounds, whose starts and forms are counted together, repeats included. The second had more and other distortions, and handed up to twice as many forms to r²SCAN. HSE06 relaxed the lowest of them and further starts, with the charge +1, 0 or −1. Each charge's lowest state was then solved again, in every functional, with a free spin and a search for lower electronic states. A charge counts only if it stays at the defect. Its periodic images are removed by this study's own solution of Komsa and Pasquarello's model, with a Gaussian charge and a fitted dipole between layers of calculated permittivity, lined up at the far atoms. As a check, HSE06 relaxed each state again in a cell of twice the area, without that search. A layer's band edges are calculated apart, in the same functional on a k-mesh, and lined up by the potential at its inner atoms. They are the bulk material's, and lack a thin layer's confinement, though a monolayer's are those of the lone sheet. A crystal's have r²SCAN's shift from spin–orbit coupling, which nothing else has, and a glass's lie in the tails of its bands. No energy has vibrations or temperature.", "known_errors": "Against 10 measured levels of dangling bonds at Si and SiC under SiO₂, HSE06 was 0.58 eV off on average (28% of the gap). That failed our check, as it did no better between like cases than predicting no change. On Si its +1/0 levels were on average 0.31 eV too low (28%), and its 0/−1 levels 0.13 eV too high (12%). On SiC those of a C adatom over a second-layer C, which may not be the measured centre, were 2.01 eV too high (62%). Against 46 measured levels of main-group defects in bulk crystals, placed in the middle of such stacks' channels, HSE06 gave a value for 43, and was 0.13 eV off on average (7% of the gap). That missed our marks, but beat predicting no change between like cases. Against 24 measured levels of transition metals placed likewise, HSE06 was 0.18 eV off on average (13% of the gap). That passed our check. Against 9 measured levels in insulators, which are less surely assigned, HSE06 gave a value for 7, and was 0.54 eV off on average (8% of the insulator's calculated gap), mostly too low. That missed our marks, but beat predicting no change between like cases. Against 36 measured valence offsets at insulators, HSE06 was 0.73 eV off on average (36% of their size), mostly too low. That missed our marks, but beat predicting no change between like cases. HSE06's isotropic hyperfine couplings were a median of 22% from 9 measured ones. That missed our marks, but beat predicting no change between like cases. This stack's HSE06 barrier for holes from ZnO into amorphous Al₂O₃, as a mean over its interfaces, is 0.93 eV (85%) under the median of 2 laboratories' measurements. A 4×4 k-mesh moved r²SCAN's formation energies of seven defects by up to 0.03 eV (about 1%) in a stack on Si that is 12 Å wide, and a Si vacancy's by 0.18 eV (about 5%) in one of 11 Å. The search for forms had one round unless the method says two, and it can miss a lower one, above all in a glass. After one round, a harder search put some charge over 0.1 eV lower in r²SCAN in 18 of 70 random defects, by 0.55 eV on average (19% of those formation energies) and up to 1.3. After two, a third round did so in 8 of 50 others, by 0.47 eV on average (23% of those formation energies) and up to 1.0. A state with fewer than two unpaired electrons had our DFT code's light search for lower electronic states, and its standard one lowered none of 180 such states. In 139 defects, VASP's r²SCAN levels on the same structures differed by 0.02 eV on average (0.8% of the first layer's HSE06 gap).", "notes": ["The defect may have further levels in its own layer's wider gap, since a charge whose orbital lies in the bands of ZnO can't be kept on it here.", "In HSE06 the valence band of amorphous Al₂O₃ reaches into the gap of ZnO, to 0.15 eV, so a level or a Fermi level under that lies in that band.", "At a level outside the gap of ZnO, one of the two charges would in time give its carrier to those bands. It stays at the defect here, since this thin cell's gap is wider or its own atoms hold it."], "conventions": "Edges, levels and orbitals count from each functional's own valence edge of ZnO, where that layer comes nearest to the defect. A formation energy has the Fermi level there, and exchanges atoms with H₂ molecules. Atoms keep their numbers in the clean stack. The near atoms' places count from the defect's centre, with z across the layers. Each is at its periodic image nearest that, so a bond may cross the cell's edge. An IAO charge is an atom's charge in our DFT code's intrinsic atomic orbitals. A distortion includes any shift of whole layers against each other, which so small a cell can exaggerate.", "band_edges_eV": {"HSE06": {"ZnO": {"valence": 0.0, "conduction": 2.52}, "amorphous Al₂O₃": {"valence": 0.15, "conduction": 5.59}}, "HISS": {"ZnO": {"valence": 0.0, "conduction": 3.44}, "amorphous Al₂O₃": {"valence": 0.07, "conduction": 6.58}}, "TASK": {"ZnO": {"valence": 0.0, "conduction": 2.21}, "amorphous Al₂O₃": {"valence": -0.05, "conduction": 6.06}}, "r²SCAN": {"ZnO": {"valence": 0.0, "conduction": 1.24}, "amorphous Al₂O₃": {"valence": 0.04, "conduction": 4.41}}, "G₀W₀ from HSE06, in the bulk crystal, on HSE06's scale, with no like correction to the defect's levels": {"known_error": "G₀W₀'s edges aren't shown to be better than the hybrids'. It has no vertex terms or vibrations, its gap of Si is 1.41 eV, or 26% over the 1.12 measured at room temperature, and a start from r²SCAN made seven crystals' gaps 6 to 15% narrower.", "ZnO": {"valence": -1.18, "conduction": 2.63}}}, "lowest held charges as the Fermi level rises through the gap of ZnO": {"HSE06": ["+1"], "HISS": ["+1"], "TASK": ["+1"], "r²SCAN": ["+1"]}, "charge_transition_levels": [{"charges": "+1/0", "eV": {"HSE06": 5.45, "HISS": 6.11, "TASK": 4.66, "r²SCAN": 4.29}, "against ZnO": {"over the conduction edge": ["HSE06", "HISS", "TASK", "r²SCAN"]}, "in_HSE06": {"both_charges_can_be_the_lowest": false, "mass_weighted_distortion_angstrom_root_u": 5.3, "note": "The two charges differ in their bonds, so the distortion and any relaxation energy include that rebonding, which may have a barrier.", "from the edges of ZnO, eV": {"over_valence": 5.45, "under_conduction": -2.93}, "from the edges of amorphous Al₂O₃, eV": {"over_valence": 5.3, "under_conduction": 0.14}, "eV in a cell of twice the area": 5.48}}, {"charges": "+1/−1", "eV": {"HSE06": 3.58, "HISS": 4.16, "TASK": 2.64, "r²SCAN": 2.56}, "against ZnO": {"over the conduction edge": ["HSE06", "HISS", "TASK", "r²SCAN"]}, "in_HSE06": {"both_charges_can_be_the_lowest": true, "mass_weighted_distortion_angstrom_root_u": 9.7, "note": "The two charges differ in their bonds, so the distortion and any relaxation energy include that rebonding, which may have a barrier.", "from the edges of ZnO, eV": {"over_valence": 3.58, "under_conduction": -1.05}, "from the edges of amorphous Al₂O₃, eV": {"over_valence": 3.42, "under_conduction": 2.01}, "eV in a cell of twice the area": 3.58}}, {"charges": "0/−1", "eV": {"HSE06": 1.71, "HISS": 2.22, "TASK": 0.62, "r²SCAN": 0.83}, "against ZnO": {"in the gap": ["HSE06", "HISS", "TASK", "r²SCAN"]}, "in_HSE06": {"both_charges_can_be_the_lowest": false, "mass_weighted_distortion_angstrom_root_u": 6.4, "note": "The two charges differ in their bonds, so the distortion and any relaxation energy include that rebonding, which may have a barrier.", "from the edges of ZnO, eV": {"over_valence": 1.71, "under_conduction": 0.82}, "from the edges of amorphous Al₂O₃, eV": {"over_valence": 1.55, "under_conduction": 3.89}, "at the fixed atoms of charge −1": {"vertical_level_eV": 0.07, "relaxation_energy_eV": 1.64}, "eV in a cell of twice the area": 1.68}}], "U = E(q+1) + E(q−1) − 2E(q), in eV, by q": {"0": {"HSE06": -3.74, "HISS": -3.89, "TASK": -4.04, "r²SCAN": -3.46}}, "charge_states": [{"charge": "+1", "formation_energy_eV": {"HSE06": -3.02, "HISS": -3.62, "r²SCAN": -2.01}, "in_HSE06": {"net_spin_moment_mu_B": 0, "atoms": [{"atom": "H254", "bonds_angstrom": {"O195": 0.989}, "iao_charge": 0.39}, {"atom": "Al143", "bonds_angstrom": {"O218": 1.717, "O251": 1.743, "O113": 1.746, "O120": 1.79}, "bond_angles_degrees": [93.3, 106.8, 108.1, 110.3, 110.7, 125.9], "iao_charge": 1.28, "iao_charge_in_the_clean_stack": 1.26}, {"atom": "O195", "bonds_angstrom": {"H254": 0.989, "Al130": 1.823, "Al135": 1.89}, "bond_angles_degrees": [105.0, 108.4, 145.0], "iao_charge": -0.78, "iao_charge_in_the_clean_stack": -0.9}], "new_bonds_angstrom": {"O195–H254": 0.99}, "broken_bonds_angstrom": {"Al143–O195": 2.76}, "largest_move_of_a_host_atom_angstrom": {"within 5 Å": 0.59, "beyond": 0.13}, "included_correction_for_periodic_images_eV": 0.12, "near_atoms_angstrom": {"O212": [-0.79, -1.47, 0.34], "Al154": [-1.71, -0.69, -0.93], "Al148": [0.57, 0.77, 1.89], "O243": [1.22, -0.89, 1.68], "O214": [1.8, 1.55, 0.77], "O187": [-1.97, 1.06, -1.12], "O127": [-0.72, 2.0, 1.78], "Zn62": [1.11, -0.65, -2.52], "O122": [-0.81, -1.21, -2.43], "O203": [1.0, 1.33, -2.31], "Al145": [0.41, -2.52, 1.42], "Al133": [2.12, 1.83, -0.97], "Al170": [-1.95, -1.56, 1.74], "H254": [2.68, -1.27, 0.94], "O221": [-1.08, -0.33, 2.9], "O114": [2.36, -1.59, -1.37], "O180": [-2.96, -0.16, 1.21], "O195": [3.63, -1.5, 0.77], "Al135": [4.01, -0.8, -0.95], "Al130": [4.35, -2.12, 2.32], "O120": [3.63, -4.1, -1.08], "O218": [-5.25, -2.77, -0.12], "O251": [4.37, -3.85, 1.97], "Al143": [4.79, -3.96, 0.29], "O113": [5.43, 4.85, 0.04]}}, "change of HSE06's formation energy in a cell of twice the area, eV": -0.02, "higher_forms_without_the_electronic_search": {"r²SCAN": [{"eV_higher": 0.5, "net_spin_moment_mu_B": 0, "new_bonds_angstrom": {"O114–H254": 0.98}, "broken_bonds_angstrom": {"O114–Al135": 2.33}}, {"eV_higher": 0.58, "net_spin_moment_mu_B": 0, "new_bonds_angstrom": {"Al154–O180": 2.12, "Al170–O185": 1.87, "O212–H254": 0.97}, "broken_bonds_angstrom": {"Al159–O185": 2.39, "Al170–O212": 2.8, "Al176–O207": 2.61}}, {"eV_higher": 0.77, "net_spin_moment_mu_B": 0, "new_bonds_angstrom": {"O212–H254": 0.97}, "broken_bonds_angstrom": {"Al145–O212": 2.69}}, {"eV_higher": 1.03, "net_spin_moment_mu_B": 0, "new_bonds_angstrom": {"O188–H254": 0.97}}, {"eV_higher": 1.25, "net_spin_moment_mu_B": 0, "new_bonds_angstrom": {"Al133–O222": 2.13, "O203–H254": 0.97}, "broken_bonds_angstrom": {"Zn52–O203": 3.39}}]}}, {"charge": "0", "formation_energy_eV": {"HSE06": 2.43, "HISS": 2.49, "r²SCAN": 2.27}, "in_HSE06": {"net_spin_moment_mu_B": 1, "atoms": [{"atom": "H254", "bonds_angstrom": {}, "iao_charge": 0.01}], "largest_move_of_a_host_atom_angstrom": {"within 5 Å": 0.09, "beyond": 0.04}, "hirshfeld_spins": {"H254": 0.41, "O212": 0.24, "Al148": 0.08}, "hyperfine_couplings_MHz": [{"atom": "H254", "isotope": "H-1", "isotropic": 1034.8, "principal_values": [1027.0, 1032.9, 1044.5]}, {"atom": "O212", "isotope": "O-17", "isotropic": -97.5, "principal_values": [-183.0, -54.9, -54.5]}, {"atom": "Al154", "isotope": "Al-27", "isotropic": -29.0, "principal_values": [-30.3, -29.2, -27.6]}, {"atom": "O187", "isotope": "O-17", "isotropic": -17.1, "principal_values": [-25.4, -13.1, -12.9]}], "localised_orbitals": [{"eV": 0.29, "spin": "up", "filling": 1.0, "share_on_the_near_atoms": 0.88, "largest_shares": {"H254": 0.41, "O212": 0.28}}, {"eV": 3.64, "spin": "down", "filling": 0.0, "share_on_the_near_atoms": 0.67, "largest_shares": {"H254": 0.36, "O212": 0.15}}], "included_correction_for_periodic_images_eV": 0.0, "near_atoms_angstrom": {"H254": [0.0, 0.0, 0.0], "O212": [-0.78, -1.58, 0.3], "Al154": [-1.71, -0.64, -0.9], "Al148": [0.65, 0.82, 1.83], "O243": [1.17, -0.88, 1.72], "O187": [-1.99, 1.1, -1.18], "O214": [1.87, 1.65, 0.8], "O127": [-0.69, 2.01, 1.8], "Zn62": [1.09, -0.61, -2.51], "O122": [-0.82, -1.16, -2.43], "O203": [1.04, 1.39, -2.32], "Al145": [0.49, -2.53, 1.45], "Al133": [2.16, 1.86, -0.96], "Al170": [-1.91, -1.57, 1.75], "O180": [-2.88, -0.15, 1.11], "O114": [2.31, -1.57, -1.4], "O221": [-1.16, -0.35, 2.94]}}, "change of HSE06's formation energy in a cell of twice the area, eV": 0.0}, {"charge": "−1", "formation_energy_eV": {"HSE06": 4.14, "HISS": 4.71, "r²SCAN": 3.1}, "in_HSE06": {"net_spin_moment_mu_B": 0, "atoms": [{"atom": "H254", "bonds_angstrom": {"Al133": 1.8}, "iao_charge": -0.29}, {"atom": "Al176", "bonds_angstrom": {"O241": 1.756, "O218": 1.757, "O240": 1.793, "O238": 1.835}, "bond_angles_degrees": [87.3, 93.2, 101.4, 105.4, 111.3, 155.2], "iao_charge": 1.25, "iao_charge_in_the_clean_stack": 1.25}, {"atom": "O207", "bonds_angstrom": {"Al170": 1.744, "Al175": 1.855, "Al142": 1.909}, "bond_angles_degrees": [96.8, 96.8, 165.9], "iao_charge": -0.9, "iao_charge_in_the_clean_stack": -0.88}], "new_bonds_angstrom": {"Al133–H254": 1.8, "Al146–O209": 2.1, "Al154–O180": 2.16, "Al178–O246": 2.21}, "broken_bonds_angstrom": {"Al176–O207": 2.65}, "largest_move_of_a_host_atom_angstrom": {"within 5 Å": 0.47, "beyond": 0.39}, "localised_orbitals": [{"eV": 0.51, "spin": "both", "filling": 1.0, "share_on_the_near_atoms": 0.84, "largest_shares": {"H254": 0.42, "O203": 0.1, "O214": 0.08}}], "included_correction_for_periodic_images_eV": 0.11, "near_atoms_angstrom": {"H254": [0.59, 0.73, -0.29], "O212": [-0.77, -1.66, 0.3], "Al154": [-1.69, -0.61, -0.8], "Al148": [0.8, 0.89, 1.66], "O243": [1.2, -0.86, 1.67], "O187": [-1.99, 1.12, -1.21], "Zn62": [1.09, -0.52, -2.46], "O127": [-0.64, 1.95, 1.83], "O122": [-0.81, -1.13, -2.39], "Al133": [1.93, 1.81, -0.84], "Al145": [0.49, -2.54, 1.39], "O180": [-2.78, -0.16, 1.01], "O214": [2.05, 1.95, 0.99], "Al170": [-1.86, -1.62, 1.75], "O203": [1.05, 1.48, -2.5], "O114": [2.3, -1.62, -1.47], "O221": [-1.22, -0.44, 2.98], "O240": [-3.2, -1.52, -1.17], "O207": [-3.25, -2.65, 1.51], "Al175": [-4.35, -1.37, 0.74], "O241": [-2.01, -4.09, -1.22], "Al176": [-3.56, -3.27, -1.04], "Al142": [-2.53, -4.2, 2.36], "O218": [-5.04, -2.82, -0.21], "O238": [-4.46, -3.88, -2.52]}}, "change of HSE06's formation energy in a cell of twice the area, eV": -0.02, "higher_forms_without_the_electronic_search": {"HSE06": [{"eV_higher": 0.04, "net_spin_moment_mu_B": 0, "new_bonds_angstrom": {"Zn52–H254": 1.61, "Zn60–H254": 1.94}, "broken_bonds_angstrom": {"Zn52–O203": 3.5}}], "r²SCAN": [{"eV_higher": 0.05, "net_spin_moment_mu_B": 0, "new_bonds_angstrom": {"Al148–H254": 1.78, "Al154–O180": 2.14, "Al154–H254": 1.85}, "broken_bonds_angstrom": {"Al176–O207": 2.79}}, {"eV_higher": 0.82, "net_spin_moment_mu_B": 0, "new_bonds_angstrom": {"Zn57–O114": 2.0, "Zn62–H254": 1.63, "Al134–H254": 1.88, "Al178–O246": 2.04}, "broken_bonds_angstrom": {"Zn57–O120": 2.59, "Zn62–O114": 2.52, "Al176–O207": 2.74}}, {"eV_higher": 0.97, "net_spin_moment_mu_B": 0, "new_bonds_angstrom": {"Zn59–H254": 1.58, "Al134–H254": 1.85}, "broken_bonds_angstrom": {"Zn59–O122": 2.34, "Al176–O207": 2.55}}, {"eV_higher": 1.02, "net_spin_moment_mu_B": 0, "new_bonds_angstrom": {"Al135–H254": 1.76, "Al178–H254": 1.86}, "broken_bonds_angstrom": {"Al176–O207": 2.59}}]}}], "agreement_of_the_functionals": {"formation_energies_of_one_sign": "3 of 3"}, "run_times": ["r²SCAN relaxation in our DFT code, 31 runs (253 to 254 atoms): 73 to 1,314 s each on 16 vCPUs (AMD EPYC, AMD EPYC 9755, Intel Xeon, Intel Xeon 6975P-C, Intel Xeon Platinum 8488C).", "search of the defect's forms with the learned potential PET-MAD, 2 runs (254 atoms): 348 to 397 s each on 16 vCPUs (AMD EPYC).", "r²SCAN single point with a search for lower states in our DFT code, 4 runs (253 to 254 atoms): 106 to 332 s each on 16 vCPUs (AMD EPYC, Intel Xeon).", "r²SCAN rough single points on the proposed forms in our DFT code, 5 runs (254 atoms): 68 to 222 s each on 16 vCPUs (AMD EPYC 9755, Intel Xeon).", "relaxations with a learned potential, and not DFT, 6 runs (254 atoms): 9 to 20 s each on one shared H100.", "HSE06 relaxation in our DFT code, 5 runs (253 to 254 atoms): 286 to 1,200 s each on 16 vCPUs (AMD EPYC, AMD EPYC 9755, Intel Xeon).", "HSE06 single point with a search for lower states in our DFT code (253 atoms): 45 s on one H200.", "HSE06 single point with a search for lower states in our DFT code, 5 runs (254 atoms): 537 to 11,745 s each on 32 vCPUs (AMD EPYC, Intel Xeon).", "HISS single point with a search for lower states in our DFT code, 3 runs (254 atoms): 519 to 1,146 s each on 32 vCPUs (AMD EPYC).", "HISS single point with a search for lower states in our DFT code (253 atoms): 56 s on one H200.", "TASK single point with a search for lower states in our DFT code, 4 runs (253 to 254 atoms): 142 to 198 s each on 16 vCPUs (AMD EPYC, Intel Xeon).", "HSE06 relaxation in our DFT code (506 atoms): 1,159 s on 60 vCPUs (Intel Xeon).", "HSE06 relaxation in our DFT code, 3 runs (507 atoms): 39 to 55 s each on one H100."]}